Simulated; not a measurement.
{"formula": "Mn2Rh", "space_group": "Pnma", "property": "a calculation that gave no result", "of": {"calculation": "magnetocrystalline anisotropy", "settings": {"functional": "r2SCAN", "self-consistent": false}}, "method": {"name": "magnetocrystalline anisotropy, for the crystal as relaxed in r²SCAN", "program": "dft"}, "notes": ["The remaining notes are on the crystal's structure and ground state.", "r²SCAN can give a metal moments that are too large, or that the real one lacks, and can choose the wrong order.", "r²SCAN's large moments on Mn made several metals' volumes over 5% too large in our tests."], "structure": {"cell": {"a": 5.421, "b": 3.821, "c": 8.118}, "sites": [["Mn", "4c", 0.1117, 0.25, 0.2627], ["Mn", "4c", 0.1354, 0.25, 0.9185], ["Rh", "4c", 0.1367, 0.25, 0.5883]], "relaxed_in": "r²SCAN", "starting_structure": "a calculated one from the Alexandria database"}, "ground_state": {"method": "r²SCAN", "program": "dft", "energy_above_hull_meV_per_atom": 0, "magnetic_order": "antiferromagnetic"}, "notes_on_the_results": {"notes": ["The anisotropy is not settled, since the spins' response to spin–orbit coupling comes out unstable. An unstable response may be the method's fault, or the calculated collinear order may be no minimum."]}, "run_times": {"this_calculation": ["r²SCAN single point with force-theorem magnetic anisotropy, stopped by an error, 3 runs (12 atoms, 256 k-points, spin-polarised): 91 s to 3.1 min each on 16 vCPUs, summing to 7.7 min."]}}